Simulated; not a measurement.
{"formula": "Mn6GeSi", "space_group": "Amm2", "property": "magnetic moments under pressure", "method": {"name": "r²SCAN, from cells of slightly less and more volume with the shape and atoms relaxed, at 0 K", "program": "dft", "known_error": "In our tests of r²SCAN on three strongly magnetic metals, the net moment's fall with pressure was within 12% of the measured one in two of them, but three times too small in YFe₂, and in 29 crystals whose d ln m/d ln V was 1 or more, another meta-GGA found no magnetic order in half, and typically differed by a factor of two in the rest."}, "notes": ["r²SCAN can give V, Cr or Mn moments that are too large, or that the real metal lacks, and may then make it far too soft. In one test, on ten metals in which a third or more of the atoms were of those elements and had at least 1 μB, three bulk moduli were 24 to 43% below the measured ones, and the rest within 18%.", "The remaining notes are on the crystal's structure and ground state.", "r²SCAN can give a metal moments that are too large, or that the real one lacks, and can choose the wrong order.", "r²SCAN's large moments on Mn made several metals' volumes over 5% too large in our tests."], "caution": "The crystal's structure or ground state is in some doubt; see the notes after the results.", "structure": {"cell": {"a": 4.348, "b": 5.241, "c": 9.203}, "sites": [["Mn", "2a", 0, 0, 0], ["Mn", "2b", 0.5, 0, 0.3232], ["Mn", "4d", 0, 0.2465, 0.7512], ["Mn", "4e", 0.5, 0.25, 0.5755], ["Ge", "2a", 0, 0, 0.5001], ["Si", "2b", 0.5, 0, 0.8236]], "relaxed_in": "r²SCAN", "starting_structure": "a calculated one from the Alexandria database"}, "values": {"log_moment_slope_with_log_volume": 1.1, "hydrostatic_bulk_modulus_GPa": 96.2}, "ground_state": {"method": "r²SCAN", "program": "dft", "energy_above_hull_meV_per_atom": 62, "magnetic_order": "ferrimagnetic"}, "notes_on_the_results": {"notes": ["With 2% less and more volume (steps of 0.02 in ln V), and the shape and atoms relaxed, in the same magnetic order, the pressure changes by +2.06 and −1.79 GPa, which is a bulk modulus of 96.2 GPa. Each 1% of volume changes a by 0.33%, b by 0.33% and c by 0.33%.", "The integral of the spin density's size, which is 2.54 μB per atom, changes by −2.17% when squeezed and by +2.22% when stretched, so d ln m/d ln V is 1.10. The net moment changes by −0.098 and +0.125 μB per formula unit.", "The remaining notes are on the crystal's structure and ground state.", "The crystal's relaxation moved far from the starting structure.", "Another structure of this formula, one built by analogy with a form of Ni₆GeSi, in space group P4/mmm, lies 19 meV per atom below the crystal.", "A non-collinear magnetic order, of which none was calculated, is likely to be lower.", "The starting and relaxed structures are both distorted forms of one more symmetric crystal, but about different axes of it. The given structure, and any values by direction, are those of one domain of that distortion. A mixture of domains, or warmth, could average the distortion out."]}, "run_times": {"this_property": ["r²SCAN relaxation in a fixed cell, 9 runs (8 atoms, 840 k-points, spin-polarised): from 31 s (1 step) to 2.4 min (4 steps) on 16 vCPUs, summing to 11 min."]}}